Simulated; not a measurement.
{"formula": "AgZn3", "space_group": "P-6m2", "property": "electric field gradients and quadrupole couplings", "method": {"name": "r²SCAN", "program": "dft", "known_error": "In our tests on 74 crystals, 83 quadrupole couplings of various elements lay typically 10% from the measured ones, and within 25% four times in five, though small ones can be far off."}, "notes": ["The gradients are for atoms at rest. Vzz is the tensor's principal value of largest size. A coupling is the size of eQVzz/h, for the isotope's tabulated quadrupole moment Q (Stone, IAEA, INDC(NDS)-0833, 2021). A site's number counts its element's sites in the structure's order."], "caution": "Some of these results are doubtful; see the notes after them.", "values": {"sites": {"Ag": {"Vzz_1e21_V_per_m2": 3.24, "asymmetry": 0.0}, "Zn1": {"Vzz_1e21_V_per_m2": -2.36, "asymmetry": 0.0, "Vzz_axis": "along c", "isotope": "67Zn", "quadrupole_coupling_size_MHz": 6.95, "highest_NQR_line_MHz": 2.08}, "Zn2": {"Vzz_1e21_V_per_m2": -1.96, "asymmetry": 0.0, "Vzz_axis": "along c", "isotope": "67Zn", "quadrupole_coupling_size_MHz": 5.79, "highest_NQR_line_MHz": 1.74}}}, "structure": {"cell": {"a": 2.83, "c": 8.646}, "sites": [["Ag", "1a", 0, 0, 0], ["Zn", "1b", 0, 0, 0.5], ["Zn", "2h", "1/3", "2/3", 0.2559]], "relaxed_in": "r²SCAN", "starting_structure": "a calculated one from the Materials Project"}, "ground_state": {"method": "r²SCAN", "program": "dft", "energy_above_hull_meV_per_atom": 19, "magnetic_order": "none"}, "notes_on_the_results": {"notes": ["At Ag, a coarser mesh of k-points may change the gradient by up to a quarter, or by 0.04 × 10²¹ V/m² where it is small.", "The remaining notes are on the crystal's structure and ground state.", "Another structure of this formula, one from the Materials Project in space group P6_3/mmc, lies 13 meV per atom below the crystal."]}, "run_times": {"this_property": ["r²SCAN single point with electric field gradients (4 atoms, 19,773 k-points): 18 s on 16 vCPUs (AMD EPYC).", "r²SCAN single point with electric field gradients (4 atoms, 8,410 k-points): 30 s on 4 vCPUs (AMD EPYC).", "Together these used 6.8 vCPU-minutes."]}}